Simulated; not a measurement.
{"series": "Responses to fields and strains: Fluorite oxides with 2 Lu on cation sites and 1 anion vacancy, in a cell of 32 formula units, as a (001) film at -2% strain", "what_changes": "the host", "about": "These values are gathered from the members' own records, and the series may have further members that aren't given here. A pair of members is compared in the methods that have both. The methods disagree on it if two put it in opposite orders, each by more than any stated margin, and it's otherwise too close to tell if one is within that margin. Signs are counted likewise. A percentage is null where the mean size is within the margin. Agreement between methods doesn't show that they're right.", "quantities": [{"quantity": "the polar phase's static permittivity normal to the film", "methods_and_checks": ["DFT, for one domain at 0 K, from structures that the learned potential PET-MAD proposed. Each functional has its own relaxations. Against measurements, the static permittivity of stress-free cells in r²SCAN+rVV10 had errors of −31 to +145% (8 values) in HfO2 and its alloys and −11 to +27% (6 values) in ZrO2 and its alloys."], "members": [{"member": "Hf0.5Zr0.5O2", "r²SCAN+rVV10": 23.6, "r²SCAN": 24.0, "PBEsol": 24.4, "LDA": 23.6}, {"member": "HfO2", "r²SCAN+rVV10": 21.0, "r²SCAN": 21.4, "PBEsol": 21.8, "LDA": 20.9}, {"member": "ZrO2", "r²SCAN+rVV10": 27.1, "r²SCAN": 27.5, "PBEsol": 27.8, "LDA": 27.4}], "agreement": {"margin": 0.3, "all methods": {"on_each_member's_sign": {"agree": 3, "disagree": 0}, "on_each_pair's_order": {"agree": 3, "disagree": 0}}, "r²SCAN against r²SCAN+rVV10": {"on_each_member's_sign": {"agree": 3, "disagree": 0}, "on_each_pair's_order": {"agree": 3, "disagree": 0}, "mean_difference": 0.4, "mean_absolute_difference_as_percent_of_the_mean_size": 1.7, "mean_absolute_difference_in_changes_between_members_as_percent_of_their_mean_size": 0.0}, "PBEsol against r²SCAN+rVV10": {"on_each_member's_sign": {"agree": 3, "disagree": 0}, "on_each_pair's_order": {"agree": 3, "disagree": 0}, "mean_difference": 0.767, "mean_absolute_difference_as_percent_of_the_mean_size": 3.2, "mean_absolute_difference_in_changes_between_members_as_percent_of_their_mean_size": 1.6}, "LDA against r²SCAN+rVV10": {"on_each_member's_sign": {"agree": 3, "disagree": 0}, "on_each_pair's_order": {"agree": 3, "disagree": 0}, "mean_difference": 0.0667, "mean_absolute_difference_as_percent_of_the_mean_size": 0.6, "mean_absolute_difference_in_changes_between_members_as_percent_of_their_mean_size": 6.6}}}, {"quantity": "the polar phase's e33, in C/m²", "methods_and_checks": ["DFT, for one domain at 0 K, from structures that the learned potential PET-MAD proposed. Each functional has its own relaxations. Signs are for an axis along the polarisation, as counted from the fluorite structure. This quantity wasn't checked against measurements in HfO2 or ZrO2."], "members": [{"member": "Hf0.5Zr0.5O2", "r²SCAN+rVV10": -0.79, "r²SCAN": -0.59, "PBEsol": -0.71, "LDA": -0.93}, {"member": "HfO2", "r²SCAN+rVV10": -0.76, "r²SCAN": -0.59, "PBEsol": -0.68, "LDA": -0.85}, {"member": "ZrO2", "r²SCAN+rVV10": -0.83, "r²SCAN": -0.59, "PBEsol": -0.74, "LDA": -1.0}], "agreement": {"margin": 0.015, "all methods": {"on_each_member's_sign": {"agree": 3, "disagree": 0}, "on_each_pair's_order": {"agree": 0, "disagree": 0, "too_close_to_tell": 3}}, "r²SCAN against r²SCAN+rVV10": {"on_each_member's_sign": {"agree": 3, "disagree": 0}, "on_each_pair's_order": {"agree": 0, "disagree": 0, "too_close_to_tell": 3}, "mean_difference": 0.203, "mean_absolute_difference_as_percent_of_the_mean_size": 25.6, "mean_absolute_difference_in_changes_between_members_as_percent_of_their_mean_size": 100.0}, "PBEsol against r²SCAN+rVV10": {"on_each_member's_sign": {"agree": 3, "disagree": 0}, "on_each_pair's_order": {"agree": 3, "disagree": 0}, "mean_difference": 0.0833, "mean_absolute_difference_as_percent_of_the_mean_size": 10.5, "mean_absolute_difference_in_changes_between_members_as_percent_of_their_mean_size": 14.3}, "LDA against r²SCAN+rVV10": {"on_each_member's_sign": {"agree": 3, "disagree": 0}, "on_each_pair's_order": {"agree": 3, "disagree": 0}, "mean_difference": -0.133, "mean_absolute_difference_as_percent_of_the_mean_size": 16.8, "mean_absolute_difference_in_changes_between_members_as_percent_of_their_mean_size": 114.3}}}, {"quantity": "the polar phase's d33 with its plane clamped, in pm/V", "methods_and_checks": ["DFT, for one domain at 0 K, from structures that the learned potential PET-MAD proposed. Each functional has its own relaxations. Signs are for an axis along the polarisation, as counted from the fluorite structure. This quantity wasn't checked against measurements in HfO2 or ZrO2."], "members": [{"member": "Hf0.5Zr0.5O2", "r²SCAN+rVV10": -1.92, "r²SCAN": -1.43, "PBEsol": -1.78, "LDA": -2.23}, {"member": "HfO2", "r²SCAN+rVV10": -1.76, "r²SCAN": -1.36, "PBEsol": -1.65, "LDA": -1.97}, {"member": "ZrO2", "r²SCAN+rVV10": -2.04, "r²SCAN": -1.44, "PBEsol": -1.88, "LDA": -2.42}], "agreement": {"margin": 0.05, "all methods": {"on_each_member's_sign": {"agree": 3, "disagree": 0}, "on_each_pair's_order": {"agree": 2, "disagree": 0, "too_close_to_tell": 1}}, "r²SCAN against r²SCAN+rVV10": {"on_each_member's_sign": {"agree": 3, "disagree": 0}, "on_each_pair's_order": {"agree": 2, "disagree": 0, "too_close_to_tell": 1}, "mean_difference": 0.497, "mean_absolute_difference_as_percent_of_the_mean_size": 26.0, "mean_absolute_difference_in_changes_between_members_as_percent_of_their_mean_size": 71.4}, "PBEsol against r²SCAN+rVV10": {"on_each_member's_sign": {"agree": 3, "disagree": 0}, "on_each_pair's_order": {"agree": 3, "disagree": 0}, "mean_difference": 0.137, "mean_absolute_difference_as_percent_of_the_mean_size": 7.2, "mean_absolute_difference_in_changes_between_members_as_percent_of_their_mean_size": 17.9}, "LDA against r²SCAN+rVV10": {"on_each_member's_sign": {"agree": 3, "disagree": 0}, "on_each_pair's_order": {"agree": 3, "disagree": 0}, "mean_difference": -0.3, "mean_absolute_difference_as_percent_of_the_mean_size": 15.7, "mean_absolute_difference_in_changes_between_members_as_percent_of_their_mean_size": 60.7}}}, {"quantity": "the tetragonal phase's static permittivity normal to the film, with its fourfold axis in the film's plane", "methods_and_checks": ["DFT, for one domain at 0 K, from structures that the learned potential PET-MAD proposed. Each functional has its own relaxations. Against measurements, the static permittivity of stress-free cells in r²SCAN+rVV10 had errors of −31 to +145% (8 values) in HfO2 and its alloys and −11 to +27% (6 values) in ZrO2 and its alloys."], "members": [{"member": "Hf0.5Zr0.5O2", "r²SCAN+rVV10": 46.4, "r²SCAN": 53.1, "PBEsol": 49.9, "LDA": 41.0}, {"member": "HfO2", "r²SCAN+rVV10": 50.3, "r²SCAN": 61.2, "PBEsol": 53.9, "LDA": 43.9}, {"member": "ZrO2", "r²SCAN+rVV10": 44.1, "r²SCAN": 49.4, "PBEsol": 47.1, "LDA": 39.0}], "agreement": {"margin": 0.4, "all methods": {"on_each_member's_sign": {"agree": 3, "disagree": 0}, "on_each_pair's_order": {"agree": 3, "disagree": 0}}, "r²SCAN against r²SCAN+rVV10": {"on_each_member's_sign": {"agree": 3, "disagree": 0}, "on_each_pair's_order": {"agree": 3, "disagree": 0}, "mean_difference": 7.63, "mean_absolute_difference_as_percent_of_the_mean_size": 16.3, "mean_absolute_difference_in_changes_between_members_as_percent_of_their_mean_size": 90.3}, "PBEsol against r²SCAN+rVV10": {"on_each_member's_sign": {"agree": 3, "disagree": 0}, "on_each_pair's_order": {"agree": 3, "disagree": 0}, "mean_difference": 3.37, "mean_absolute_difference_as_percent_of_the_mean_size": 7.2, "mean_absolute_difference_in_changes_between_members_as_percent_of_their_mean_size": 9.7}, "LDA against r²SCAN+rVV10": {"on_each_member's_sign": {"agree": 3, "disagree": 0}, "on_each_pair's_order": {"agree": 3, "disagree": 0}, "mean_difference": -5.63, "mean_absolute_difference_as_percent_of_the_mean_size": 12.0, "mean_absolute_difference_in_changes_between_members_as_percent_of_their_mean_size": 21.0}}}, {"quantity": "the monoclinic phase's static permittivity normal to the film, with its long axis (when stress-free) along the film's normal and its twofold axis in the film's plane", "methods_and_checks": ["DFT, for one domain at 0 K, from structures that the learned potential PET-MAD proposed. Each functional has its own relaxations. Against measurements, the static permittivity of stress-free cells in r²SCAN+rVV10 had errors of −31 to +145% (8 values) in HfO2 and its alloys and −11 to +27% (6 values) in ZrO2 and its alloys."], "members": [{"member": "Hf0.5Zr0.5O2", "r²SCAN+rVV10": 15.1, "r²SCAN": 15.4, "PBEsol": 15.7, "LDA": 14.9}, {"member": "HfO2", "r²SCAN+rVV10": 14.3, "r²SCAN": 14.6, "PBEsol": 14.9, "LDA": 14.2}, {"member": "ZrO2", "r²SCAN+rVV10": 15.9, "r²SCAN": 16.1, "PBEsol": 16.4, "LDA": 15.6}], "agreement": {"margin": 0.2, "all methods": {"on_each_member's_sign": {"agree": 3, "disagree": 0}, "on_each_pair's_order": {"agree": 3, "disagree": 0}}, "r²SCAN against r²SCAN+rVV10": {"on_each_member's_sign": {"agree": 3, "disagree": 0}, "on_each_pair's_order": {"agree": 3, "disagree": 0}, "mean_difference": 0.267, "mean_absolute_difference_as_percent_of_the_mean_size": 1.8, "mean_absolute_difference_in_changes_between_members_as_percent_of_their_mean_size": 6.2}, "PBEsol against r²SCAN+rVV10": {"on_each_member's_sign": {"agree": 3, "disagree": 0}, "on_each_pair's_order": {"agree": 3, "disagree": 0}, "mean_difference": 0.567, "mean_absolute_difference_as_percent_of_the_mean_size": 3.8, "mean_absolute_difference_in_changes_between_members_as_percent_of_their_mean_size": 6.3}, "LDA against r²SCAN+rVV10": {"on_each_member's_sign": {"agree": 3, "disagree": 0}, "on_each_pair's_order": {"agree": 3, "disagree": 0}, "mean_difference": -0.2, "mean_absolute_difference_as_percent_of_the_mean_size": 1.3, "mean_absolute_difference_in_changes_between_members_as_percent_of_their_mean_size": 12.5}}}]}